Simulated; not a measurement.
{"formula": "ZnAl2Se4", "space_group": "P-42m", "property": "electric field gradients and quadrupole couplings", "method": {"name": "r²SCAN", "program": "dft", "known_error": "In our tests on 74 crystals, 83 quadrupole couplings of various elements lay typically 10% from the measured ones, and within 25% four times in five, though small ones can be far off."}, "notes": ["The gradients are for atoms at rest. Vzz is the tensor's principal value of largest size. A coupling is the size of eQVzz/h, for the isotope's tabulated quadrupole moment Q (Stone, IAEA, INDC(NDS)-0833, 2021).", "The remaining notes are on the crystal's structure and ground state.", "The gap in r²SCAN is typically 20 to 30% too narrow, by our tests."], "caution": "The crystal's structure or ground state is in some doubt; see the notes after the results.", "structure": {"cell": {"a": 5.451, "c": 5.641}, "sites": [["Zn", "1a", 0, 0, 0], ["Al", "2f", 0.5, 0, 0.5], ["Se", "4n", 0.2644, 0.2644, 0.2441]], "relaxed_in": "r²SCAN", "starting_structure": "a calculated one from the Alexandria database"}, "values": {"sites": {"Zn": {"Vzz_1e21_V_per_m2": -1.12, "asymmetry": 0.0, "isotope": "67Zn", "quadrupole_coupling_size_MHz": 3.3, "highest_NQR_line_MHz": 0.991}, "Al": {"Vzz_1e21_V_per_m2": 0.21, "asymmetry": 0.25, "Vzz_axis": "along c", "isotope": "27Al", "quadrupole_coupling_size_MHz": 0.74, "highest_NQR_line_MHz": 0.219}, "Se": {"Vzz_1e21_V_per_m2": -16.9, "asymmetry": 0.29}}}, "ground_state": {"method": "r²SCAN", "program": "dft", "energy_above_hull_meV_per_atom": 10, "magnetic_order": "none"}, "notes_on_the_results": {"notes": ["By Löwdin's projections, Al's p orbital along the axis of Vzz holds 0.54 electrons, and the two across it 0.55 each on average. These counts move charge from anions to cations, so they compare only between sites with like neighbours, and to about 0.03 electron. In our tests an imbalance of under 0.2 electron followed the gradient poorly.", "The remaining notes are on the crystal's structure and ground state.", "The crystal lies 10 meV per atom above another structure of this formula, a measured one (COD 1537366) in space group I-4."]}, "run_times": {"this_property": ["r²SCAN single point with electric field gradients (7 atoms, 250 k-points): 9 s on 4 vCPUs (AMD EPYC).", "r²SCAN single point (7 atoms, 250 k-points): 13 s on 4 vCPUs (AMD EPYC).", "Together these used 88 vCPU-seconds."]}}